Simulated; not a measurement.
{"formula": "Rb2KCrH6", "space_group": "Fm-3m", "property": "altermagnetism and spin splitting", "method": {"name": "r²SCAN", "program": "dft", "known_error": "Its classing of a given order agreed with a second analysis for all 137 antiferromagnets in our tests, so it is as sure as the calculated order and structure."}, "notes": ["In the calculated order, spins are opposed in half of the Cr–Cr pairs at 6.12 Å and in all at 8.66 Å. The real crystal's pattern can be another.", "The remaining notes are on the crystal's structure and ground state.", "r²SCAN can choose the wrong magnetic order, or give one to a crystal that really has none."], "caution": "The crystal's structure or ground state is in some doubt; see the notes after the results.", "structure": {"cell": {"a": 8.662}, "sites": [["Rb", "8c", 0.25, 0.25, 0.25], ["K", "4a", 0, 0, 0], ["Cr", "4b", 0.5, 0.5, 0.5], ["H", "24e", 0.2981, 0, 0]], "relaxed_in": "r²SCAN", "starting_structure": "a calculated one from the Alexandria database"}, "values": {"is_altermagnet": false, "largest_spin_moment_within_a_sphere_μB": 2.17}, "ground_state": {"method": "r²SCAN", "program": "dft", "energy_above_hull_meV_per_atom": 0, "magnetic_order": "antiferromagnetic"}, "notes_on_the_results": {"notes": ["It isn't an altermagnet, since a translation takes one spin's atoms to the other's, which makes the two spins' bands the same at every k-point. None of the orders that were searched is one.", "The remaining notes are on the crystal's structure and ground state.", "Without a U, the gap in r²SCAN of a compound with moments on an open d shell can be several times too narrow."]}}